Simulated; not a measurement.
{"formula": "C11H12N2O3S", "space_group": "P-1", "property": "refractive index and optical absorption", "method": {"name": "r²SCAN+rVV10 by independent particles, moved to HSE06's gap, without excitons, local fields, phonons or spin–orbit coupling", "program": "dft", "known_error": "In our tests on three crystals of molecules or rare-gas atoms the refractive index was 6 to 9% too high, partly because their relaxed cells are denser than the measured ones."}, "notes": ["Local fields, which are strong in a molecule or a molecular ion, would lower the index most along its bonds, and can halve the birefringence, though they hardly changed a carbonate's.", "The onsets rest on HSE06's gap, which is too narrow in such crystals, and leave out excitons, which lower a real edge and so take back much of that error, or reverse it. In our two tests, that gap lay 0.3 and 0.4 eV above the measured edge of absorption.", "Coordinates of k are in the reciprocal axes of the conventional cell.", "The remaining notes are on the crystal's structure and ground state.", "In a crystal of molecules, the gap in r²SCAN+rVV10 was typically 35 to 45% narrower than by G₀W₀ in our tests."], "values": {"refractive_index_at_long_wavelengths": 1.79, "electronic_permittivity": 3.2, "refractive_index_at_589_nm": 1.84, "refractive_index_at_589_nm_by_polarisation": {"at 22° from a": 1.57, "at 4° from b": 1.94, "nearly perpendicular to the ab plane": 1.98}, "birefringence_at_long_wavelengths": 0.358, "birefringence_at_589_nm": 0.407, "abbe_number": 21, "onset_of_direct_absorption_at_1_per_μm_eV": 3.99, "onset_above_band_gap_eV": 0.03, "onset_of_direct_absorption_at_10_per_μm_eV": 4.33, "direct_absorption_at_589_nm_per_μm": 0, "efficiency_of_an_ideal_solar_cell_0.5_μm_thick_by_direct_absorption_percent": 0.0}, "structure": {"cell": {"a": 6.931, "b": 8.055, "c": 10.58, "alpha": 87.19, "beta": 76.15, "gamma": 71.47}, "sites": [["C", "2i", 0.1203, 0.482, 0.1239], ["C", "2i", 0.1766, 0.0574, 0.8309], ["C", "2i", 0.173, 0.1141, 0.705], ["C", "2i", 0.198, 0.883, 0.8596], ["C", "2i", 0.1909, 0.9967, 0.6079], ["C", "2i", 0.2185, 0.7648, 0.7626], ["C", "2i", 0.2157, 0.8209, 0.6358], ["C", "2i", 0.2408, 0.6893, 0.5352], ["C", "2i", 0.2988, 0.3966, 0.1903], ["C", "2i", 0.3092, 0.2111, 0.2286], ["C", "2i", 0.343, 0.6398, 0.2949], ["H", "2i", -0.0305, 0.5061, 0.1932], ["H", "2i", 0.1358, 0.6057, 0.0842], ["H", "2i", 0.1301, 0.3969, 0.0443], ["H", "2i", 0.1673, 0.1474, 0.9066], ["H", "2i", 0.1583, 0.2494, 0.6812], ["H", "2i", 0.2044, 0.8389, 0.9576], ["H", "2i", 0.1851, 0.0448, 0.5112], ["H", "2i", 0.2428, 0.6276, 0.7831], ["H", "2i", 0.232, 0.4563, 0.3948], ["H", "2i", 0.3539, 0.8432, 0.3931], ["H", "2i", 0.3545, -0.011, 0.1515], ["H", "2i", 0.4458, 0.3886, 0.1197], ["O", "2i", 0.2051, 0.55, 0.5616], ["O", "2i", 0.3016, 0.1584, 0.3386], ["O", "2i", 0.3301, 0.1137, 0.126], ["N", "2i", 0.2856, 0.4968, 0.3039], ["N", "2i", 0.3112, 0.7332, 0.4081], ["S", "2i", 0.4557, 0.7114, 0.1526]], "relaxed_in": "r²SCAN+rVV10", "starting_structure": "a measured one from the Crystallography Open Database"}, "ground_state": {"method": "r²SCAN+rVV10", "program": "dft", "energy_above_hull_meV_per_atom": 168, "magnetic_order": "none"}, "notes_on_the_results": {"notes": ["Every transition is moved up by 0.88 eV, which makes the least direct gap 3.99 eV, as in HSE06. The band gap in HSE06 is 3.96 eV, and without phonons nothing is absorbed between the two.", "The transition across r²SCAN+rVV10's least direct gap, at a point near k = (0.39, 0, −0.17), is weak: its Kane energy 2|p|²/m is 0.07 eV, as a mean over polarisations. That is summed over the 2 transitions within about 0.03 eV of the lowest. The first transition at that point whose mean Kane energy is 1 eV or more lies 0.83 eV higher.", "The polarisations' onsets lie close together: their spread, from where one reaches 1 per μm to where all do, is 0.05 eV.", "Up to 11 eV, the mean ε₂, smoothed by 0.1 eV, has peaks of 1.8 at 4.4 eV, 4.1 at 4.9 eV, 3.3 at 6.0 eV and 2.4 at 8.2 eV.", "The remaining notes are on the crystal's structure and ground state.", "Its volume ends 8% smaller than in the measured structure from which it began. The calculation leaves out thermal and zero-point expansion."]}, "run_times": {"this_property": ["HSE06 single point with band energies (58 atoms, 12 k-points, bands at 7 k-points): 40 s on 16 vCPUs (Intel Xeon).", "r²SCAN+rVV10 single point with independent-particle optics (58 atoms, 32 k-points, 16-point k-mesh for the optics, 225 bands, k·p interpolation between the k-points): 61 s on 16 vCPUs (Intel Xeon).", "r²SCAN+rVV10 single point with independent-particle optics (58 atoms, 32 k-points, 1 k-point for the optics, 80 empty bands): 20 s on 16 vCPUs (AMD EPYC).", "Together these used 32 vCPU-minutes."]}}